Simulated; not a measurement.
{"formula": "VBO4", "space_group": "I-4", "property": "dielectric response", "method": {"name": "r²SCAN perturbation theory, at 0 K", "program": "dft", "known_error": "In our tests against measurements, in r²SCAN, electronic permittivities under 5, in transition metals' compounds, were typically 10% off (4 crystals), and static ones under 20 were 4% off (85, mostly measured at room temperature)."}, "notes": ["The indices and the reflectance, at normal incidence, hold well below the gap and above the vibrations, and the polarisability is by Clausius and Mossotti's relation. A single permittivity is a mean over directions, and the single index and the reflectance follow from the mean electronic permittivity. The principal indices are listed lowest first, and the birefringence is their spread.", "Tensors have x along a and y in the plane of a and b, and a Born tensor is that of the atom at its site's listed position, with a row for each direction of the field.", "The listed frequencies are harmonic, at Γ and transverse, with each degenerate set given once. Stability away from Γ wasn't calculated.", "The static permittivity is for a cell that keeps its shape, so it leaves out any part from a piezoelectric strain.", "The remaining notes are on the crystal's structure and ground state.", "In our tests on thirteen oxides of pentavalent V, the gap in r²SCAN was from 13% narrower than the measured one to 30% wider, and more often wider."], "caution": "The crystal's structure or ground state is in some doubt; see the notes after the results.", "structure": {"cell": {"a": 4.823, "c": 7.226}, "sites": [["V", "2a", 0, 0, 0], ["B", "2c", 0, 0.5, 0.25], ["O", "8g", 0.0997, 0.2727, 0.1342]], "relaxed_in": "r²SCAN", "starting_structure": "a calculated one from the Materials Project"}, "values": {"static_permittivity": 7.36, "electronic_permittivity": 3.43, "ionic_permittivity": 3.94, "refractive_index": 1.85, "principal_refractive_indices": [1.847, 1.847, 1.858], "birefringence": 0.011, "reflectance_below_the_gap": 0.089, "electronic_polarisability_Å3_per_formula_unit": 8.97, "static_permittivity_tensor": [[7.12, 0, 0], [0, 7.12, 0], [0, 0, 7.85]], "electronic_permittivity_tensor": [[3.41, 0, 0], [0, 3.41, 0], [0, 0, 3.45]], "born_charges_e": [{"site": "V", "mean": 4.09, "tensor": [[4.08, -0.81, 0], [0.81, 4.08, 0], [0, 0, 4.1]]}, {"site": "B", "mean": 4.01, "tensor": [[3.86, 1.18, 0], [-1.18, 3.86, 0], [0, 0, 4.31]]}, {"site": "O", "mean": -2.02, "tensor": [[-0.86, -0.25, -0.19], [-0.07, -3.11, -1.74], [-0.2, -1.61, -2.1]]}], "infrared_active_frequencies_cm-1": [117, 407, 453, 461, 794, 796, 855, 861], "permittivity_that_each_adds": [0.03, 0.01, 0.43, 0.49, 1.75, 0.74, 0.26, 0.23], "other_optical_frequencies_cm-1": [337, 393, 1068], "highest_polar_longitudinal_frequency_cm-1": 1129}, "ground_state": {"method": "r²SCAN", "program": "dft", "energy_above_hull_meV_per_atom": 17, "magnetic_order": "none"}, "notes_on_the_results": {"notes": ["Of the 3.94 that the ions add to the mean permittivity, 1.75 comes from the vibration at 794 cm⁻¹ (kinetic energy 69% B and 30% O), 0.74 from that at 796 cm⁻¹ (76% B and 23% O) and 0.49 from that at 461 cm⁻¹ (76% O and 19% V). The lowest vibration that adds 0.1 or more is at 453 cm⁻¹ (61% O and 31% V), and adds 0.43. The polar vibrations' mean frequency, weighted by what each adds and taken over inverse squares, is 658 cm⁻¹. That leaves out those under 453 cm⁻¹, which together add only 0.04.", "The lowest optical vibration's kinetic energy is 98% O, and the highest one's 100% O.", "The remaining notes are on the crystal's structure and ground state.", "Learned potentials relaxed some other structures of this formula and put them higher, and DFT didn't calculate them, so one may still be lower."]}, "run_times": {"this_property": ["r²SCAN DFPT Γ-point phonons, permittivity and Born charges with their ground state (6 atoms, 5×5×5 k-mesh, further k-points of its own for the field's response): 10 s on 16 vCPUs (Intel Xeon)."]}}